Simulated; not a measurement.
{"material": "amorphous SiO₂/largely crystalline HfO₂ with an oxide layer of 75% Ca and 25% Zr", "family": "dipole layers between amorphous silica and largely crystalline hafnia", "design": {"dopant": "Ca", "codopant": "Zr", "share": 25}, "added_cations_1e14_per_cm2": {"Ca": 5.44, "Zr": 1.81}, "method": "Learned potentials made this structure. NEP89 quenched the two films, and PET-MAD relaxed them, and then, with every mass set to 25 u, melted the middle of the stack at 5000 K, held it at 3200 K for 4.5 ps, cooled it to 1400 K in 9 ps and then to 100 K, and relaxed it. r²SCAN at 500 eV (PAW, Γ point, dipole correction) then relaxed it for up to 12 steps, towards 0.12 eV/Å. Atoms tagged 0 stayed where the potentials put them, and those tagged 2 moved as one body. The undoped stacks' and crystalline oxides' values were calculated beforehand in the DFT code, with the same PAW files. A threshold shift is the vacuum step of a blank, which is the same stack with a layer of HfO₂, less this stack's.", "check_against_measurements": "This method missed its check: for six elements, differences between mean shifts were 0.32 V off, where 0.25 was allowed and predicting no change gives 0.44. That supports a large change's direction, and not its size. The other quantities are unchecked. No measured shift was compared for Ca. No measured shift was compared for Zr.", "limits": "There is no silicon channel, gate metal or fixed charge, and the layer was put at the interface by hand. The potentials have no explicit long-range electrostatics. PET-MAD's energies favour large dipoles more than r²SCAN's do, so it probably exaggerates differences between layers. The slab's free faces can set its gap. The melt's height is fixed by an assumed volume for each oxide, which the added thickness mostly repeats.", "note": "This is one small glass. Its step scatters from glass to glass by 0.6 to 1.2 V, depending on the layer, so only the mean of many is a prediction. A state's shares are as the DFT code divides it among the atoms, and another division would give other shares.", "zero_of_the_shifts": "The blank only adds HfO₂ to HfO₂, which should shift nothing, yet its vacuum step lies 0.26 ± 0.05 V from that of the stack with no layer, for an unknown cause. So the zero of these shifts is unsure by about that much, and those from the blank were mostly more negative than the measured ones.", "threshold_shift_of_all_cells_V": {"mean": -0.646, "standard_error": 0.07, "cells": 127, "mean_from_the_stack_with_no_layer": -0.382}, "r2SCAN": {"vacuum_step_hafnia_less_silica_eV": -0.063, "slab_gap_eV": 4.196, "highest_filled_state_shares": {"Si": 0.0, "O": 0.95, "Hf": 0.04, "Zr": 0.0, "Ca": 0.0}, "lowest_empty_state_shares": {"Si": 0.14, "O": 0.62, "Hf": 0.06, "Zr": 0.11, "Ca": 0.08}, "threshold_shift_V": -2.079, "largest_force_left_eV_per_angstrom": 0.281, "dopants": {"Ca": {"effective_coordination_number": 4.57, "oxygen_bond_angstrom": 2.351, "share_of_its_oxygens_on_Si": 0.57, "share_of_its_oxygens_on_Hf": 0.48}, "Zr": {"effective_coordination_number": 5.18, "oxygen_bond_angstrom": 2.092, "share_of_its_oxygens_on_Si": 0.45, "share_of_its_oxygens_on_Hf": 0.55}}, "Si_O_Si_bridges": 42, "oxygens_on_one_Si": 12, "O_O_bonds": 0}, "structure_from_the_learned_potentials": {"cell_angstrom": [10.5, 10.5, 29.0], "elements": "Si Si O O O Si O Si Si O O Si O O Si O O O O O O Si O O Si Si Si Si O O O Si O O O O Si O Si O O O O O Si O O O Si O O Si O Si O O Si O O O Si O Si O O O O O Si O Si O Hf O Hf O O O O O O O O O Hf Hf Hf Hf O O O O O O O Hf Hf Hf O O O O O Hf Hf O O O O Hf O Hf O O O Hf O Hf Hf O Hf O O Hf O O O O Hf Hf Hf O Hf O O O O O Hf O Hf O O O O O Zr Ca O Ca O O Ca Ca O O Ca O Zr Ca O O", "tags": "110100111011100001001011010000100110001000000011011111000101111100111011111111111121212121222112112221222221222212122122121212212121112121111222111111111111111111", "positions_angstrom": [[2.203, 2.768, 12.757], [5.843, 7.603, 9.654], [6.332, 1.3, 5.34], [6.929, 5.548, 13.679], [5.314, 8.679, 8.548], [4.929, 1.329, 6.194], [3.102, 1.502, 12.149], [7.902, 2.894, 10.426], [2.696, 8.114, 13.047], [9.841, 3.925, 7.067], [7.835, 4.098, 11.613], [8.69, 9.108, 13.482], [1.038, 3.045, 11.613], [1.359, 10.039, 5.587], [8.41, 9.022, 7.534], [3.289, 8.158, 5.767], [5.456, 6.79, 6.563], [3.072, 4.149, 12.817], [3.045, 9.826, 7.78], [9.927, 9.384, 7.105], [4.527, 6.791, 10.085], [8.284, 3.799, 7.529], [1.301, 0.68, 10.477], [9.45, 10.241, 14.363], [10.483, 0.13, 6.232], [0.194, 6.791, 13.993], [7.74, 1.018, 6.114], [6.879, 6.454, 7.258], [4.402, 2.863, 6.274], [0.426, 1.409, 7.102], [9.328, 2.083, 10.695], [3.821, 6.833, 6.546], [3.861, 0.31, 5.504], [7.165, 1.597, 14.906], [1.502, 2.56, 14.16], [8.003, 7.577, 6.929], [0.567, 2.962, 7.493], [3.082, 6.84, 8.024], [0.431, 2.073, 10.459], [7.867, 2.301, 7.101], [8.279, 9.181, 9.126], [9.19, 0.723, 5.361], [6.716, 6.516, 8.877], [3.444, 5.372, 5.92], [4.472, 10.071, 8.553], [1.948, 3.514, 6.919], [4.566, 1.7, 14.909], [3.987, 0.059, 10.056], [2.856, 9.693, 6.149], [1.142, 7.676, 12.994], [6.732, 1.882, 10.66], [3.546, 5.833, 9.202], [6.703, 8.178, 10.898], [5.861, 2.583, 14.896], [8.104, 3.951, 9.121], [0.556, 2.949, 9.112], [3.469, 4.04, 6.869], [9.274, 7.64, 14.009], [7.447, 10.14, 6.896], [1.037, 6.404, 15.316], [6.541, 4.448, 12.575], [2.786, 9.357, 11.968], [3.67, 5.303, 11.863], [5.26, 4.96, 11.698], [3.98, 4.497, 8.374], [5.157, 0.792, 7.728], [2.716, 5.27, 10.496], [8.889, 9.328, 11.84], [2.763, 0.25, 11.137], [7.414, 4.981, 6.833], [8.394, 8.385, 10.588], [9.198, 7.036, 10.552], [7.435, 6.633, 19.493], [2.273, 7.93, 20.031], [7.549, 1.305, 19.459], [2.239, 4.008, 16.251], [9.289, 7.886, 20.043], [7.547, 2.728, 17.993], [7.089, 9.293, 13.656], [3.602, 0.02, 17.7], [5.731, 7.87, 19.899], [2.263, 0.124, 19.872], [2.28, 9.595, 23.651], [3.668, 7.823, 17.877], [2.278, 2.911, 22.126], [2.28, 3.992, 18.364], [5.777, 8.16, 22.131], [9.358, 9.144, 18.413], [4.028, 6.756, 21.645], [5.782, 2.648, 19.969], [9.28, 9.591, 23.656], [7.528, 9.278, 21.839], [2.277, 1.535, 23.598], [10.435, 5.272, 13.411], [2.287, 5.434, 19.797], [4.03, 0.246, 23.223], [2.197, 9.221, 18.421], [9.322, 3.974, 18.165], [2.278, 6.785, 23.601], [0.528, 9.278, 21.836], [0.531, 6.758, 21.644], [5.841, 6.967, 15.814], [0.528, 4.028, 21.833], [5.778, 2.912, 22.126], [7.529, 0.244, 23.224], [2.276, 4.343, 23.652], [7.527, 6.758, 21.645], [7.24, 5.279, 17.834], [4.027, 1.507, 21.642], [7.529, 5.495, 23.224], [0.531, 1.506, 21.64], [9.279, 2.911, 22.125], [0.574, 5.154, 17.956], [5.78, 4.34, 23.655], [9.246, 0.118, 19.801], [4.028, 5.495, 23.227], [7.53, 1.507, 21.641], [7.187, 5.533, 15.81], [0.529, 5.494, 23.223], [9.279, 6.782, 23.599], [0.525, 1.303, 19.543], [4.029, 4.029, 21.838], [4.013, 2.642, 17.995], [9.279, 8.161, 22.13], [5.861, 0.215, 19.268], [4.032, 9.281, 21.834], [9.278, 1.531, 23.594], [9.175, 5.401, 19.578], [2.28, 8.161, 22.128], [4.05, 1.194, 19.438], [0.529, 0.246, 23.222], [0.516, 7.933, 18.075], [4.04, 6.591, 19.519], [0.575, 2.71, 18.128], [5.778, 9.589, 23.66], [4.053, 5.188, 17.934], [9.279, 4.341, 23.653], [2.317, 2.646, 19.981], [5.708, 3.919, 18.358], [9.284, 2.68, 19.939], [0.502, 6.503, 19.519], [5.78, 1.529, 23.593], [7.529, 4.029, 21.836], [5.776, 6.78, 23.601], [5.994, 3.864, 15.913], [0.538, 10.444, 17.882], [0.501, 4.237, 15.309], [3.349, 6.497, 16.068], [3.588, 6.775, 12.543], [6.346, 0.804, 12.572], [7.757, 7.955, 17.978], [3.458, 8.368, 14.414], [5.658, 7.622, 13.707], [2.785, 1.66, 16.098], [8.142, 0.092, 17.455], [5.748, 5.345, 19.803], [5.696, 9.043, 17.717], [6.047, 3.092, 13.313], [8.811, 0.99, 15.794], [9.986, 5.174, 11.209], [9.122, 4.92, 16.102], [9.928, 2.542, 15.867]]}, "structure_after_r2SCAN": {"cell_angstrom": [10.5, 10.5, 29.0], "elements": "Si Si O O O Si O Si Si O O Si O O Si O O O O O O Si O O Si Si Si Si O O O Si O O O O Si O Si O O O O O Si O O O Si O O Si O Si O O Si O O O Si O Si O O O O O Si O Si O Hf O Hf O O O O O O O O O Hf Hf Hf Hf O O O O O O O Hf Hf Hf O O O O O Hf Hf O O O O Hf O Hf O O O Hf O Hf Hf O Hf O O Hf O O O O Hf Hf Hf O Hf O O O O O Hf O Hf O O O O O Zr Ca O Ca O O Ca Ca O O Ca O Zr Ca O O", "tags": "110100111011100001001011010000100110001000000011011111000101111100111011111111111121212121222112112221222221222212122122121212212121112121111222111111111111111111", "positions_angstrom": [[2.085, 2.714, 12.772], [5.836, 7.599, 9.654], [6.332, 1.3, 5.34], [6.786, 5.653, 13.651], [5.314, 8.679, 8.548], [4.929, 1.329, 6.194], [3.001, 1.471, 12.097], [7.832, 2.927, 10.441], [2.576, 8.168, 12.956], [9.841, 3.925, 7.067], [7.748, 4.176, 11.574], [8.554, 9.303, 13.438], [0.983, 3.056, 11.581], [1.359, 10.039, 5.587], [8.41, 9.022, 7.534], [3.289, 8.158, 5.767], [5.456, 6.79, 6.563], [2.948, 4.11, 12.844], [3.045, 9.826, 7.78], [9.927, 9.384, 7.105], [4.516, 6.802, 10.083], [8.284, 3.799, 7.529], [1.216, 0.679, 10.41], [9.161, 10.527, 14.327], [10.483, 0.13, 6.232], [0.052, 6.917, 13.934], [7.74, 1.018, 6.114], [6.879, 6.454, 7.258], [4.402, 2.863, 6.274], [0.426, 1.409, 7.102], [9.261, 2.12, 10.687], [3.821, 6.833, 6.546], [3.861, 0.31, 5.504], [6.692, 1.469, 14.905], [1.25, 2.414, 14.078], [8.003, 7.577, 6.929], [0.567, 2.962, 7.493], [3.082, 6.84, 8.024], [0.363, 2.081, 10.452], [7.867, 2.301, 7.101], [8.279, 9.181, 9.126], [9.19, 0.723, 5.361], [6.716, 6.516, 8.877], [3.444, 5.372, 5.92], [4.472, 10.071, 8.553], [1.948, 3.514, 6.919], [4.204, 1.909, 14.556], [3.971, 0.111, 10.028], [2.856, 9.693, 6.149], [1.015, 7.796, 12.934], [6.64, 1.934, 10.633], [3.54, 5.834, 9.211], [6.684, 8.188, 10.89], [5.573, 2.654, 14.758], [8.104, 3.951, 9.121], [0.556, 2.949, 9.112], [3.469, 4.04, 6.869], [9.21, 7.888, 14.007], [7.447, 10.14, 6.896], [0.985, 6.478, 15.195], [6.469, 4.534, 12.558], [2.698, 9.3, 11.766], [3.546, 5.265, 11.894], [5.136, 4.962, 11.701], [3.98, 4.497, 8.374], [5.157, 0.792, 7.728], [2.67, 5.277, 10.477], [8.842, 9.436, 11.805], [2.677, 0.246, 11.053], [7.414, 4.981, 6.833], [8.371, 8.433, 10.607], [9.169, 7.083, 10.578], [7.243, 6.212, 19.228], [2.035, 7.589, 19.716], [7.245, 0.845, 19.197], [2.027, 3.972, 16.006], [8.978, 7.561, 19.686], [7.377, 2.17, 17.64], [6.936, 9.394, 13.521], [3.316, -0.274, 17.384], [5.542, 7.51, 19.559], [2.014, -0.247, 19.56], [2.034, 9.245, 23.337], [3.434, 7.501, 17.592], [2.032, 2.561, 21.812], [2.05, 3.663, 18.045], [5.532, 7.81, 21.818], [9.097, 8.754, 18.018], [3.783, 6.407, 21.332], [5.558, 2.289, 19.625], [9.034, 9.241, 23.342], [7.282, 8.929, 21.525], [2.032, 1.185, 23.284], [10.323, 5.413, 13.299], [2.005, 5.105, 19.438], [3.785, -0.104, 22.909], [1.947, 8.862, 18.086], [9.069, 3.524, 18.027], [2.033, 6.436, 23.287], [0.283, 8.928, 21.522], [0.286, 6.408, 21.331], [5.535, 6.998, 15.657], [0.282, 3.679, 21.519], [5.533, 2.562, 21.812], [7.284, -0.106, 22.91], [2.03, 3.994, 23.338], [7.281, 6.409, 21.331], [7.216, 4.74, 17.652], [3.782, 1.158, 21.328], [7.283, 5.145, 22.911], [0.285, 1.157, 21.326], [9.033, 2.561, 21.812], [0.215, 4.761, 17.594], [5.534, 3.99, 23.341], [8.98, -0.27, 19.447], [3.782, 5.145, 22.913], [7.284, 1.157, 21.327], [7.087, 5.735, 15.843], [0.284, 5.144, 22.91], [9.033, 6.432, 23.285], [0.298, 0.897, 19.242], [3.783, 3.679, 21.524], [3.764, 2.332, 17.667], [9.033, 7.811, 21.816], [5.559, -0.174, 19.004], [3.786, 8.931, 21.52], [9.033, 1.181, 23.28], [9.0, 5.031, 19.422], [2.034, 7.812, 21.815], [3.773, 0.863, 19.118], [0.284, -0.104, 22.908], [0.267, 7.554, 17.776], [3.818, 6.288, 19.222], [0.427, 2.261, 17.793], [5.532, 9.239, 23.346], [3.857, 4.874, 17.7], [9.034, 3.992, 23.339], [2.096, 2.295, 19.674], [5.464, 3.592, 18.036], [9.062, 2.295, 19.64], [0.24, 6.153, 19.217], [5.534, 1.179, 23.279], [7.284, 3.679, 21.522], [5.53, 6.43, 23.287], [5.754, 3.89, 15.795], [0.248, 10.05, 17.587], [0.192, 4.41, 15.275], [3.264, 6.164, 15.78], [3.413, 6.732, 12.581], [5.999, 0.869, 12.492], [7.575, 7.307, 17.471], [3.39, 8.564, 14.249], [5.535, 7.696, 13.577], [2.516, 1.412, 15.799], [7.781, -0.397, 17.136], [5.549, 4.994, 19.492], [5.458, 8.709, 17.345], [6.051, 3.134, 13.247], [8.356, 1.094, 15.842], [9.922, 5.184, 11.158], [8.983, 5.524, 15.605], [9.306, 2.889, 15.916]]}, "run_times": ["melt and quench of 2 cells with the learned potential PET-MAD, 64 runs (162 atoms): 1,955 to 5,903 s each on 4 vCPUs (AMD EPYC, Intel Xeon).", "r²SCAN relaxation, 127 runs (162 atoms): 81 to 926 s each on 16 vCPUs (AMD EPYC, Intel Xeon).", "HSE06 single point, 4 runs (162 atoms): 489 to 983 s each on 16 vCPUs (AMD EPYC, Intel Xeon)."]}